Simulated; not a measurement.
{"formula": "Cs2GeI4", "space_group": "I4/mmm", "property": "relaxed structure and formation energy", "method": {"name": "r²SCAN+rVV10", "program": "our DFT code"}, "notes": ["A learned potential took the relaxation's first steps, and DFT finished it. No distortion of lower symmetry was looked for, except any that an order of spins or orbitals brings, so the crystal may be unstable against one.", "The values with spin–orbit coupling rest on a further run, with no atom moved. All the others leave it out. In our tests on six compounds, our DFT code and VASP differed by 0.01 eV per atom on average in the coupling's effect on the formation energy.", "The hull is built from a list of measured and predicted phases of these elements, in the same method. Most of those were relaxed by a learned potential and then loosely by DFT, which in a few left the potential's cell as it was.", "A label such as I1 counts that element's sites, in the structure's order.", "The formation energy is relative to bcc Cs, diamond Ge and solid I₂.", "Our list of phases has no other structure of this formula, so none was compared.", "With spin–orbit coupling a gap in r²SCAN+rVV10 is usually too narrow, so it needn't be nearer the real one than the gap without."], "caution": "Some of these results are doubtful; see the notes after them.", "values": {"formation_energy_eV_per_atom": -1.167, "energy_above_hull_meV_per_atom": 14, "cohesive_energy_eV_per_atom": 2.8, "band_gap_eV": 1.04, "gap_is_direct": true, "least_direct_gap_eV": 1.04, "density_g_per_cm3": 4.36, "volume_Å3_per_atom": 46.02, "magnetic_order": "none", "formation_energy_with_spin_orbit_eV_per_atom": -1.154, "band_gap_with_spin_orbit_eV": 0.91, "least_direct_gap_with_spin_orbit_eV": 0.91, "dimensions_of_bonding": 3, "is_polar": false, "nearest_neighbours_Å": {"Ge–I": 2.91, "Cs–I": 3.79}, "neighbours": {"Cs": "9 I (1 at 3.79, 4 at 3.95 and 4 at 4.14 Å)", "Ge": "6 I (4 at 2.91 and 2 at 3.03 Å) [GeI₆ octahedron]", "I1": "2 Ge at 2.91 Å (180° apart) and 4 Cs at 3.95 Å", "I2": "1 Ge at 3.03 Å and 5 Cs (1 at 3.79 and 4 at 4.14 Å)"}, "lowest_mixture_of_other_formulas": [{"formula": "CsGeI3", "space_group": "R3m", "share_of_atoms": 0.714, "formation_energy_eV_per_atom": -0.933, "structure_is_from": "the Materials Project"}, {"formula": "CsI", "space_group": "Pm-3m", "share_of_atoms": 0.286, "formation_energy_eV_per_atom": -1.802, "structure_is_from": "the Materials Project"}], "energy_above_that_mixture_meV_per_atom": 14}, "structure": {"cell": {"a": 5.828, "c": 18.968}, "sites": [["Cs", "4e", 0, 0, 0.3594], ["Ge", "2a", 0, 0, 0], ["I", "4c", 0, 0.5, 0], ["I", "4e", 0, 0, 0.1595]], "relaxed_in": "r²SCAN+rVV10", "before_relaxation": {"source": "a calculated one from the Open Quantum Materials Database", "space_group": "I4/mmm", "cell": {"a": 5.96, "c": 19.369}, "sites": [["Cs", "4e", 0, 0, 0.3592], ["Ge", "2a", 0, 0, 0], ["I", "4c", 0, 0.5, 0], ["I", "4e", 0, 0, 0.1575]]}}, "notes_on_the_results": {"notes": ["Through its 6 I, Ge shares corners with 4 Ge (Ge–I–Ge 180°). That count leaves out Cs.", "The relaxed crystal is itself among the listed phases, one from OQMD.", "No moments survive from a start with parallel spins.", "The band gap is direct, at the zone-boundary point k = (0.5, 0.5, 0). Here k is in the reciprocal axes of the conventional cell.", "At its size, the gap in r²SCAN+rVV10 is typically 20 to 40% too narrow, by our tests, and can be under half the real one."], "on_the_method": {"known_error": "On compounds with a large volume per atom in our tests, it missed measured formation enthalpies by 0.06 eV per atom and volumes by 1.7% on average. Its competing phases and elements may have used any of our builds. Put on one zero, their energies agreed within 0.13 meV per atom in nine of ten, but about one magnetic run in fifty ended in another state."}}, "run_times": {"relaxation_and_ground_state": ["The learned potential PET-MAD, first guess at the structure, which DFT may not use (7 atoms): 14 s on 4 vCPUs (AMD EPYC).", "Our DFT code, r²SCAN+rVV10 single point, 2 runs (7 atoms, 32 k-points): 7 s and 10 s (spin-polarised) on 4 vCPUs (Intel Xeon 6975P-C).", "Our DFT code, r²SCAN+rVV10 relaxation, 2 runs (7 atoms): 18 s (147 k-points, 4 steps) and 41 s (32 k-points, 6 steps) on 4 vCPUs (Intel Xeon).", "Our DFT code, r²SCAN+rVV10 single point with band energies, 6 runs (7 atoms, 32 k-points): from 6 s (bands at 7 k-points) to 17 s (bands at 32 k-points) on 4 vCPUs, summing to 63 s.", "Our DFT code, r²SCAN+rVV10+SOC single point with band energies, 2 runs (7 atoms, 32 k-points): 20 s (bands at 7 k-points) and 33 s (with a search for the band edges over many further k-points) on 4 vCPUs (Intel Xeon).", "Together these used 14 vCPU-minutes."]}}